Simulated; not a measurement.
{"formula": "Ir2S3", "space_group": "Pbcn", "property": "relaxed structure and ground state", "method": {"name": "r²SCAN", "program": "ABINIT 10.8.3", "in_general": "The crystal is relaxed with density functional theory in ABINIT, a plane-wave PAW code, using r²SCAN, a meta-GGA functional, with spin. DFT starts from a learned potential's guess (PET-MAD or PET-OMat) where that lies near the starting structure, and from the starting structure too where the guess goes far. A few collinear magnetic orders are tried wherever a moment survives, and the relaxation keeps the starting symmetry unless such an order lowers it. All this is at 0 K, for perfectly ordered crystals, without zero-point energy, spin–orbit coupling, a Hubbard U or long-range dispersion forces. ABINIT's PAW files are the JTH set, which was made with PBE."}, "structure": {"cell": {"a": 8.507, "b": 6.03, "c": 6.172}, "sites": [["Ir", "8d", 0.1078, 0.2493, 0.0296], ["S", "4c", 0, 0.5454, 0.25], ["S", "8d", 0.1502, 0.1092, 0.391]], "relaxed_in": "r²SCAN", "starting_structure": "a calculated one from the Materials Project", "before_relaxation": {"space_group": "Pbcn", "cell": {"a": 8.514, "b": 6.04, "c": 6.175}, "sites": [["Ir", "8d", 0.108, 0.2492, 0.0296], ["S", "4c", 0, 0.5447, 0.25], ["S", "8d", 0.1501, 0.1094, 0.3911]]}}, "values": {"volume_Å3_per_atom": 15.83, "density_g_per_cm3": 10.08, "formation_energy_eV_per_atom": -0.501, "band_gap_eV": 1.03, "least_direct_gap_eV": 1.08, "magnetic_order": "none"}, "notes_on_the_results": {"notes": ["Relaxed Ir₂S₃: space group Pbcn, 20 atoms in the primitive cell, 15.83 Å³ per atom, 10.08 g/cm³", "Neighbours: Ir has 6 S at 2.31 to 2.42 Å [IrS₆ octahedron, angles 78 to 109°]. S1 has 4 Ir (2 at 2.31 and 2 at 2.42 Å). S2 has 4 Ir at 2.35 to 2.41 Å. The shortest Ir–Ir distance is 3.28 Å.", "Formation energy: −0.501 eV per atom, from fcc Ir (space group Fm-3m) and orthorhombic S₈ (space group Fddd).", "Magnetism: no moments survive from a start with parallel spins.", "Band gap (r²SCAN): 1.03 eV, indirect, from Γ to a point near k = (0, 0.25, 0). At their nearest, the two edges' k-points lie 0.26 Å⁻¹ apart. The least direct gap is 1.08 eV, at Γ. Here k is in the reciprocal axes of the conventional cell."]}, "run_times": {"this_calculation": ["ABINIT, r²SCAN single point, 2 runs (20 atoms): 8.2 min (72 k-points) and 9.3 min (3×3×3 k-mesh, spin-polarised, light settings) on 16 vCPUs (Intel Xeon).", "The learned potential PET-OMat, finite-difference Hessian to precondition DFT's relaxation (20 atoms): 9 s on 4 vCPUs (Intel Xeon).", "ABINIT, r²SCAN relaxation (20 atoms, 3×3×3 k-mesh, 3 steps): 13 min on 16 vCPUs (Intel Xeon).", "ABINIT, r²SCAN single point with band energies (20 atoms, 36 k-points, bands at 100 k-points): 15 min on 16 vCPUs (Intel Xeon).", "Together these used 12 vCPU-hours."]}}